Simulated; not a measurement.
{"formula": "Sr2Au4GaAl3", "space_group": "P-4m2", "property": "plasma frequency and Fermi velocity", "method": {"name": "r²SCAN", "program": "The DFT code and BoltzTraP2 26.3.1", "known_error": "In our tests on 28 metals, its plasma frequencies missed the measured ones by 13% in the median and were mostly too high, most of all in the magnets Fe and FeSn, at 1.7 and 2.6 times the measured."}, "notes": ["BoltzTraP2 interpolated the bands from 654 irreducible k-points. The sums over the Fermi surface are at 300 K, without spin–orbit coupling. The plasma frequency is Drude's, unscreened. All electrons are taken to have one mean free path λ, which isn't calculated. Correlations that make electrons heavier are left out."], "structure": {"cell": {"a": 4.492, "c": 10.533}, "sites": [["Sr", "2g", 0, 0.5, 0.2514], ["Au", "1a", 0, 0, 0], ["Au", "1b", 0.5, 0.5, 0], ["Au", "2g", 0, 0.5, 0.6314], ["Ga", "1c", 0.5, 0.5, 0.5], ["Al", "1d", 0, 0, 0.5], ["Al", "2g", 0, 0.5, 0.8762]], "relaxed_in": "r²SCAN", "starting_structure": "a calculated one from the Alexandria database"}, "values": {"plasma_frequency_eV": 4.96, "rms_fermi_velocity_1e5_m_per_s": 6.91, "resistivity_times_mean_free_path_1e-16_ohm_m2": 14.2, "lowest_plasma_frequency_eV": 3.05, "highest_plasma_frequency_eV": 5.67, "resistivity_times_mean_free_path_along_best_axis_1e-16_ohm_m2": 10.9, "resistivity_times_mean_free_path_along_worst_axis_1e-16_ohm_m2": 35.7}, "ground_state": {"method": "r²SCAN", "program": "dft", "energy_above_hull_meV_per_atom": 14, "magnetic_order": "none"}, "notes_on_the_results": {"notes": ["The plasma frequency is 5.67 eV in the ab plane and 3.05 along c, with a root mean square of 4.96. On their own k-mesh, these sums have 0.42 states per eV and atom at the Fermi level.", "The resistivity times λ is 10.9 × 10⁻¹⁶ Ω m² in the ab plane and 35.7 along c, with a harmonic mean of 14.2."]}, "run_times": {"this_property": ["r²SCAN single point with band energies (10 atoms, 216 k-points, bands at 50 k-points): 30 s on 4 vCPUs (AMD EPYC).", "r²SCAN single point with band energies, 6 runs (10 atoms, 216 k-points): from 12 s (bands at 105 k-points) to 33 s (bands at 320 k-points) on 16 vCPUs (AMD EPYC), summing to 2.7 min.", "BoltzTraP2, band interpolation and Boltzmann transport, 4 runs (10 atoms, 8 bands): from 7 s (50 irreducible k-points) to 9 s (654 irreducible k-points) on 4 vCPUs (AMD EPYC), summing to 30 s.", "Together these used 47 vCPU-minutes."]}}